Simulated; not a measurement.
{"formula": "YCuSnTe3", "space_group": "Cmcm", "property": "Bader charges", "method": {"name": "r²SCAN+rVV10, with Bader's analysis of the density", "program": "our DFT code", "known_error": "In our tests on over 100 crystals, our DFT code's and VASP's mean charges of an element differed by 0.01 e in the median, and by about 0.3 e at most, in perchlorates, where our DFT code's match a calculation with all the electrons."}, "notes": ["A Bader charge is not an oxidation state: in a salt it's usually smaller, and in an alloy it also counts how the atoms share the space.", "Our own script averages the atoms' charges, and gives any maximum of the density on a bond between two like atoms of a non-metal or metalloid to those atoms.", "The values leave out spin–orbit coupling.", "The remaining notes are on the crystal's structure and ground state.", "r²SCAN+rVV10 puts Cu's and Ag's filled d levels too high, so such a compound's gap is typically 0.6 to 1.1 eV too narrow, and can close.", "With spin–orbit coupling a gap in r²SCAN+rVV10 is usually too narrow, so it needn't be nearer the real one than the gap without."], "values": {"mean_charges_e": {"Y": 1.81, "Cu": 0.12, "Sn": 0.84, "Te": -0.92}, "mean_basin_volumes_Å3": {"Y": 16.0, "Cu": 15.9, "Sn": 25.3, "Te": 37.2}}, "structure": {"cell": {"a": 4.231, "b": 14.328, "c": 11.134}, "sites": [["Y", "4a", 0, 0, 0], ["Cu", "4c", 0, 0.4721, 0.25], ["Sn", "4c", 0, 0.7654, 0.25], ["Te", "4c", 0, 0.0857, 0.25], ["Te", "8f", 0, 0.3547, 0.0683]], "relaxed_in": "r²SCAN+rVV10", "starting_structure": "a calculated one from the Open Quantum Materials Database"}, "ground_state": {"method": "r²SCAN+rVV10", "program": "our DFT code", "energy_above_hull_meV_per_atom": 49, "magnetic_order": "none"}, "run_times": {"this_property": ["Our DFT code, r²SCAN+rVV10 single point with Bader charges (12 atoms, 108 k-points): 45 s on 4 vCPUs (AMD EPYC)."]}}